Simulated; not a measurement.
{"material": "amorphous C₃₄Si₃₄H₃₂ at 2.197 g/cm³", "family": "covalent amorphous films", "design": {"base": "Si", "second": "H", "second_percent": 32, "third": "C", "third_percent": 34, "fourth": null, "fourth_percent": 0, "packing": 95}, "nominal_atomic_percent": {"C": 34.0, "H": 32.0, "Si": 34.0}, "method": "One cell of this glass, which learned potentials quenched from the melt and DFT then relaxed. One cell's values scatter about the glass's. Springs hindered gas molecules from forming while it was hot, and where there is Si they also hinder any O from bonding to C or H. The density is an input. So fast a quench leaves far more dangling bonds than a real film has, and the composition may really crystallise or unmix. VASP then calculated the cells in r²SCAN+rVV10 at one k-point, without spin. A cell counts as relaxed if no force is over 0.15 eV/Å. A learned potential proposes how the ions follow a strain or a field, and directions in which it slides are pinned. That can leave one cell's modulus a fifth too high. The moduli are Voigt's averages, an upper bound. Neighbours are counted within 0.4 Å of the sum of their covalent radii but not across four-membered rings, and their means are over the atoms other than hydrogen. The mean bond length averages each kind of bond's median, and leaves out bonds to hydrogen. The formation energy is from the elements' crystals and molecules, whose runs had their own cutoff and k-meshes, with no correction. The electrons' responses are plain r²SCAN's. The spectrum is of independent electrons on a finer mesh, with the empty bands raised by HSE06's shift. The index is at 633 nm, from ε∞ in a finite field, with that spectrum's dispersion. A defect's absorption can pull a cell's index below √ε∞.", "check_against_measurements": {"summary": "Against measurements on deposited films, at their measured densities, this method's mean error, and its root-mean-square error in a change, were: Young's modulus 15% high and 31% (9 cases, and 4 with no value); index 31% high and 76% (10 cases, and 7 with no value); dielectric constant κ 4% low and 23% (13 cases, and 1 with no value). Over amorphous materials of all sorts, they were 1% high and 2% for 50 bond lengths, and 1% high and 13% for 53 coordination numbers. The index did no better than predicting no change. No formation energy or thermal conductivity was compared.", "properties": {"Young's modulus": {"bar": "missed, with an error in a change of 31%, against a bar of 22% and 143% for predicting no change", "least_change_taken_as_resolved": "37%"}, "dielectric constant κ": {"bar": "missed, with an error in a change of 23%, against a bar of 15% and 40% for predicting no change", "least_change_taken_as_resolved": "27%"}, "mean bond length": {"bar": "missed, with an error in a change of 2.7% among films, against a bar of 2% and 22% for predicting no change", "least_change_taken_as_resolved": "4%"}, "mean coordination number": {"bar": "missed, with an error in a change of 13% (15% among films), against a bar of 10% and 69% for predicting no change", "least_change_taken_as_resolved": "17%"}}, "failed": {"refractive index": "an error in a change of 76%, against a bar of 3.5% and 18% for predicting no change"}}, "atoms_in_the_cell": {"C": 45, "H": 42, "Si": 45}, "density_g_per_cm3": 2.197, "youngs_modulus_gpa": 135.846, "mean_coordination": 3.989, "mean_bond_length_angstrom": 1.895, "formation_energy_ev_per_atom": -0.005, "pressure_gpa": -1.48, "bulk_modulus_gpa": 74.898, "shear_modulus_gpa": 56.711, "failures": [], "structure_from_the_learned_potential": {"cubic_cell_side_angstrom": 11.176, "positions_angstrom": {"C": [[7.67, 3.365, 4.12], [10.445, 4.744, 3.615], [10.574, 7.573, 7.338], [7.283, 9.416, 3.11], [4.988, 0.14, 11.039], [9.341, 7.756, 10.152], [3.332, 9.15, 9.784], [8.708, 5.412, 6.024], [3.712, 5.789, 8.671], [6.14, 9.29, 9.342], [9.313, 5.184, 8.769], [0.52, 9.794, 9.532], [8.76, 3.323, 1.401], [4.648, 3.048, 9.914], [2.104, 1.021, 10.714], [2.941, 6.496, 0.525], [0.323, 4.461, 7.498], [10.549, 0.457, 0.03], [9.322, 0.862, 3.047], [3.511, 2.227, 1.373], [2.094, 5.91, 5.831], [10.773, 8.563, 1.003], [1.821, 3.952, 10.28], [2.343, 9.688, 1.015], [0.474, 2.728, 1.728], [11.076, 5.552, 0.882], [7.93, 10.318, 0.471], [2.243, 8.251, 7.242], [1.001, 6.873, 9.627], [8.972, 10.295, 8.655], [4.086, 2.362, 4.137], [0.897, 1.528, 8.1], [5.253, 8.565, 0.978], [2.682, 0.35, 5.895], [1.716, 0.534, 3.064], [4.31, 0.482, 8.231], [2.899, 3.211, 7.446], [1.125, 2.764, 5.071], [4.456, 10.745, 2.863], [6.455, 1.262, 2.424], [9.484, 2.43, 6.4], [5.586, 4.081, 1.842], [8.247, 6.108, 2.836], [7.66, 7.595, 7.7], [2.341, 4.656, 2.938]], "H": [[3.322, 7.114, 3.669], [6.955, 10.125, 6.852], [7.797, 0.786, 5.231], [9.319, 10.995, 7.89], [4.372, 2.895, 5.05], [7.045, 3.962, 10.629], [5.975, 8.21, 9.418], [8.525, 3.468, 0.343], [6.667, 1.347, 9.155], [0.634, 8.135, 4.895], [3.835, 6.004, 0.916], [4.952, 8.187, 3.712], [8.807, 8.082, 5.29], [9.746, 8.296, 3.424], [4.638, 9.178, 7.211], [8.405, 1.417, 10.06], [11.053, 8.433, 2.044], [7.259, 5.905, 2.423], [5.783, 0.456, 5.209], [6.827, 3.468, 4.814], [1.861, 10.812, 5.934], [0.684, 0.296, 3.319], [7.678, 5.249, 6.376], [5.779, 7.605, 0.872], [10.438, 3.297, 10.512], [10.019, 0.091, 3.395], [5.781, 5.125, 2.106], [4.407, 5.255, 4.589], [2.381, 9.122, 3.736], [4.588, 6.979, 6.405], [11.057, 0.348, 5.786], [2.725, 9.103, 6.772], [4.57, 6.358, 9.049], [5.306, 5.514, 10.772], [3.591, 10.94, 5.77], [7.027, 6.329, 10.045], [6.691, 7.248, 7.326], [4.936, 0.621, 7.333], [5.555, 4.095, 7.524], [1.262, 7.104, 2.68], [10.836, 5.73, 3.918], [8.903, 1.805, 7.092]], "Si": [[0.733, 3.64, 3.41], [10.032, 1.807, 1.536], [7.112, 3.014, 2.382], [6.168, 9.861, 11.083], [1.607, 5.981, 1.785], [3.189, 10.707, 10.852], [0.497, 9.93, 0.275], [8.637, 1.87, 4.689], [3.287, 6.702, 7.068], [5.264, 1.309, 9.596], [0.909, 7.514, 6.214], [1.772, 8.551, 9.008], [3.469, 8.318, 0.341], [1.822, 1.492, 1.468], [7.44, 9.413, 8.067], [3.069, 2.648, 10.782], [5.516, 9.179, 2.771], [10.186, 8.903, 8.844], [4.859, 0.862, 1.503], [4.29, 4.025, 8.314], [9.61, 5.025, 1.971], [2.7, 10.193, 2.767], [8.965, 7.208, 6.476], [10.889, 7.077, 11.001], [8.42, 8.009, 2.829], [2.424, 1.534, 4.506], [4.548, 9.779, 8.556], [8.924, 8.673, 0.592], [0.011, 1.722, 6.348], [5.661, 4.13, 11.094], [2.405, 5.756, 10.054], [2.756, 1.314, 7.494], [8.231, 6.572, 9.217], [7.778, 11.026, 2.328], [1.319, 3.315, 8.56], [1.683, 4.155, 6.274], [0.316, 3.872, 0.202], [0.608, 0.542, 9.682], [10.937, 6.012, 8.417], [5.273, 0.892, 3.898], [9.633, 4.233, 7.194], [8.912, 0.059, 10.359], [3.049, 5.795, 4.256], [8.707, 4.911, 4.287], [3.894, 3.481, 2.607]]}}, "structure_relaxed_by_dft": {"cubic_cell_side_angstrom": 11.176, "positions_angstrom": {"C": [[7.678, 3.305, 4.13], [10.476, 4.702, 3.667], [10.516, 7.586, 7.309], [7.665, 9.162, 2.558], [4.942, 0.162, 11.004], [9.195, 7.792, 10.271], [3.288, 9.19, 9.748], [8.667, 5.326, 6.042], [3.659, 5.818, 8.685], [6.102, 9.342, 9.24], [9.285, 5.225, 8.821], [0.453, 9.797, 9.571], [8.777, 3.346, 1.419], [4.655, 3.078, 9.912], [2.088, 1.037, 10.728], [2.933, 6.503, 0.528], [0.291, 4.469, 7.516], [10.517, 0.494, 0.007], [9.353, 0.866, 3.016], [3.536, 2.214, 1.383], [2.057, 5.936, 5.827], [10.596, 8.607, 1.115], [1.811, 3.962, 10.291], [2.311, 9.659, 1.013], [0.505, 2.73, 1.747], [11.08, 5.563, 0.921], [7.863, 10.503, 0.332], [2.175, 8.273, 7.26], [0.917, 6.91, 9.676], [8.937, 10.33, 8.598], [4.122, 2.311, 4.136], [0.896, 1.528, 8.113], [5.273, 8.541, 0.829], [2.682, 0.332, 5.912], [1.791, 0.495, 3.064], [4.3, 0.526, 8.214], [2.883, 3.236, 7.449], [1.141, 2.739, 5.089], [4.585, 10.637, 2.809], [6.486, 1.236, 2.405], [9.484, 2.4, 6.429], [5.613, 4.068, 1.852], [8.353, 6.134, 2.926], [7.603, 7.631, 7.674], [2.37, 4.649, 2.96]], "H": [[3.48, 7.074, 3.673], [6.939, 10.149, 6.741], [7.842, 0.71, 5.224], [9.367, 10.959, 7.806], [4.422, 2.816, 5.067], [7.059, 4.013, 10.631], [5.937, 8.259, 9.329], [8.544, 3.526, 0.363], [6.68, 1.317, 9.192], [0.628, 8.196, 4.891], [3.841, 6.009, 0.893], [5.365, 8.134, 3.662], [8.295, 7.858, 5.115], [10.02, 8.223, 3.746], [4.553, 9.226, 7.137], [8.539, 1.57, 9.857], [10.968, 8.521, 2.136], [7.34, 6.105, 2.509], [5.833, 0.426, 5.202], [6.834, 3.414, 4.829], [1.832, 10.82, 5.927], [0.768, 0.208, 3.336], [7.624, 5.155, 6.372], [5.791, 7.592, 0.61], [10.432, 3.288, 10.557], [10.052, 0.081, 3.339], [5.848, 5.107, 2.131], [4.385, 5.167, 4.715], [2.462, 9.079, 3.763], [4.545, 7.023, 6.417], [11.061, 0.325, 5.804], [2.661, 9.135, 6.809], [4.509, 6.405, 9.071], [5.285, 5.543, 10.806], [3.589, 10.905, 5.81], [6.88, 6.33, 9.942], [6.62, 7.276, 7.329], [4.908, 0.673, 7.298], [5.547, 4.16, 7.519], [1.284, 7.118, 2.721], [10.847, 5.702, 3.966], [8.917, 1.734, 7.101]], "Si": [[0.77, 3.615, 3.438], [10.062, 1.834, 1.512], [7.134, 3.004, 2.385], [6.123, 9.925, 10.964], [1.619, 5.99, 1.811], [3.151, 10.718, 10.854], [0.421, 9.918, 0.306], [8.664, 1.821, 4.695], [3.242, 6.734, 7.088], [5.251, 1.34, 9.58], [0.877, 7.534, 6.194], [1.71, 8.569, 9.029], [3.446, 8.315, 0.283], [1.846, 1.487, 1.491], [7.409, 9.465, 7.984], [3.075, 2.661, 10.791], [5.706, 9.075, 2.56], [10.104, 8.928, 8.907], [4.884, 0.844, 1.479], [4.277, 4.064, 8.316], [9.661, 5.024, 2.021], [2.774, 10.134, 2.764], [8.912, 7.037, 6.617], [10.777, 7.096, 11.078], [8.595, 7.897, 3.535], [2.454, 1.511, 4.518], [4.492, 9.817, 8.492], [8.76, 8.882, 0.708], [0.023, 1.709, 6.361], [5.666, 4.153, 11.103], [2.353, 5.773, 10.072], [2.748, 1.335, 7.492], [8.161, 6.593, 9.249], [7.859, 11.094, 2.183], [1.31, 3.324, 8.577], [1.664, 4.162, 6.279], [0.325, 3.88, 0.224], [0.596, 0.555, 9.694], [10.908, 6.023, 8.436], [5.311, 0.841, 3.88], [9.607, 4.198, 7.269], [8.906, 0.181, 10.242], [3.083, 5.784, 4.283], [8.734, 4.817, 4.314], [3.928, 3.465, 2.628]]}}, "run_times": ["melt and quenches on learned NEPs in LAMMPS, and an anneal on PET-MAD-S 1.6, 6 runs (126 to 132 atoms): 7,322 to 9,594 s each on 4 vCPUs (AMD EPYC).", "r²SCAN+rVV10 relaxation in VASP, 6 runs (126 to 132 atoms): 250 to 806 s each on 16 vCPUs (AMD EPYC, Intel Xeon).", "r²SCAN response to a field in VASP, with no result: 79 s on 16 vCPUs (Intel Xeon).", "r²SCAN+rVV10 elastic constants in VASP, 6 runs (126 to 132 atoms): 609 to 1,499 s each on 16 vCPUs (AMD EPYC, Intel Xeon).", "HSE06 levels in VASP, 4 runs (126 to 132 atoms): 65 to 230 s each on 16 vCPUs (AMD EPYC).", "r²SCAN optical spectrum in VASP, 4 runs (126 to 132 atoms): 372 to 681 s each on 16 vCPUs (AMD EPYC, Intel Xeon).", "r²SCAN response to a field in VASP, 3 runs (126 to 132 atoms): 1,120 to 1,409 s each on 16 vCPUs (AMD EPYC).", "r²SCAN+rVV10 force constants in VASP, 3 runs (126 to 132 atoms): 779 to 1,076 s each on 16 vCPUs (AMD EPYC)."]}